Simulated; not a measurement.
{"formula": "Sm2Mn3Sb4S12", "space_group": "P-1", "property": "the band gap in LAK, TASK, mTASK or HLE17, semilocal stand-ins for a hybrid", "method": {"name": "a meta-GGA made for gaps, starting from the crystal as relaxed in r²SCAN", "program": "VASP 6.6.1", "settings": {"functional": "LAK"}, "run_in": "LAK", "in_general": "Each meta-GGA is self-consistent on the ground state's structure and magnetic order, without spin–orbit coupling. Against measured gaps, our mean signed errors for s–p semiconductors and for insulators over 4.5 eV were: TASK +0.1 and −0.5 eV, mTASK +0.4 and +0.5, LAK −0.2 and −2.4, HLE17 −0.3 and −1.7, and r²SCAN −0.6 and −2.5. All were low for oxides with empty d shells, and TASK averaged −0.7 in oxides and fluorides. VASP gives the levels, and our own scripts find the band edges. Any check in GPAW calls Libxc through a wrapper of our own for LAK and HLE17, and makes some of its PAW files afresh.", "caveats": ["Our PAW files hold the 4f electrons of Sm in the core, as those of a trivalent ion, so its 4f moments and levels are left out unless a method treats that shell by name."]}, "values": {"band_gap_in_LAK_in_eV": 1.4, "excess_of_the_least_direct_gap_over_the_band_gap_in_LAK_in_eV": 0.23}, "structure": {"cell": {"a": 3.877, "b": 10.202, "c": 12.133, "alpha": 93.6, "beta": 98.51, "gamma": 100.7}, "sites": [["Sm", "2i", 0.1135, 0.3455, 0.8622], ["Mn", "1a", 0, 0, 0], ["Mn", "2i", 0.2229, 0.9937, 0.3822], ["Sb", "2i", 0.2829, 0.7349, 0.8201], ["Sb", "2i", 0.493, 0.3351, 0.5523], ["S", "2i", 0.0832, 0.4712, 0.6526], ["S", "2i", 0.1373, 0.0857, 0.1964], ["S", "2i", 0.187, 0.862, 0.544], ["S", "2i", 0.2677, 0.443, 0.1018], ["S", "2i", 0.4174, 0.8187, 0.024], ["S", "2i", 0.478, 0.1967, 0.7123]], "relaxed_in": "r²SCAN", "starting_structure": "a measured one from the Crystallography Open Database"}, "notes_on_the_results": {"notes": ["Band gap in LAK, by VASP, on the structure and in the magnetic order that r²SCAN gave: 1.40 eV, indirect. The least direct gap is 1.63 eV. That is in the zone of the magnetic cell, which is twice as large as the crystal's primitive cell and folds its bands.", "Band gap in r²SCAN itself, by our DFT code in the ground state: 1.19 eV, indirect.", "Moments within atomic spheres in LAK: Mn 4.27 μB (r²SCAN has 4.23)."]}, "run_times": {"this_calculation": ["VASP, LAK ground state and band-edge search, including its r²SCAN start (42 atoms, 12 k-points, spin-polarised): 6.1 h on 16 vCPUs (AMD EPYC)."]}}